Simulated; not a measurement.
{"material": "W(110) on Y₂O₃(110) (bixbyite structure)", "family": "metal films on oxides and halides", "design": {"metal": "W(110)", "substrate": "Y2O3(110)"}, "interface": "W(110) on Y₂O₃(110) (bixbyite structure)", "metal_structure": "bcc", "model": "A clean film on a clean face, at 0 K. It is strained to a common cell with at least six of its atoms to a layer, and never to a smaller one or a multiple of that, even where the two lattices match, so it usually meets the face at many different sites. The work of adhesion is the work to part them, or twice the metal's surface energy if that is less. The contact angle follows from it by the Young–Dupré equation.", "method": "r²SCAN+rVV10 with PAW at 450 eV, in the DFT code. The learned potential PET-MAD searched for the face's reconstruction and the film's placing, and DFT relaxed the lowest that it found, with the ceramic's lower half held and the film's outer layers rigid. There is no dipole correction. Each material's crystal and surface energy, and an insulator's band edges, were calculated once beforehand, and aren't among this design's timed runs.", "check_against_measurements": {"summary": "The work of adhesion was compared with published wetting, mostly read at second hand (Harding 1970, Ogino 1973, Li 1992, Gladkikh 2015, and others). Nearly all is of liquid drops, whose works were divided by 0.78, the median ratio of the liquids' measured tensions to the calculated surface energies. On 46 pairs, changes were 0.73 J/m² off, against 0.84 for predicting none, but changes of substrate alone were no better than predicting none, and Fe, Co and Ni on silica came out about 1 J/m² too low. So the least change is supported only for a change of metal. A single contact angle, fitted to all pairs, does better, at 0.60. Pairs that reacted in the laboratory were left out, though some are allowed here, such as Ti on MgO. The angle was not scored, and the height and the barrier are unchecked. Three pairs that were found later, on Y₂O₃ and BaTiO₃, were missed by 0.4 to 0.6 J/m², and leave those figures nearly as they are. Only 16 of the listed crystals were compared, so the rest are unchecked, as are films of Sb, Bi and compounds.", "properties": {"work of adhesion": {"bar": "missed, with an error in a change of 0.73 J/m² where at most 0.45 was allowed, and 73% of signs right where 80% were needed", "least_change_taken_as_resolved": "0.8 J/m²"}}, "failed": {"a work of adhesion's change between two substrates": "an error in a change of 0.68 J/m², against a bar of 0.45 and 0.60 for predicting no change"}}, "known_limit": "The work to part is the strained film's, while the metal's surface energy is the unstrained one. The contact angle, the cap on the work of adhesion and any interface energy therefore mix the two, and may be biased where the strain changes the film's area by over 5%, as it does in this cell. The size of that bias wasn't calculated.", "work_of_adhesion_J_per_m2": 1.56, "work_to_part_J_per_m2": 1.56, "work_to_part_before_sides_relax_J_per_m2": 3.04, "work_to_part_by_PET_MAD_J_per_m2": 1.26, "given_back_as_sides_relax_J_per_m2": {"film": 0.82, "ceramic": 0.66}, "contact_angle_degrees": 127, "metal_surface_energy_J_per_m2": 3.91, "ceramic_surface_energy_mean_of_both_faces_J_per_m2": 1.51, "first_layer_above_highest_ceramic_atom_angstrom": 2.29, "first_layer_to_nearest_ceramic_atom": {"W–O": {"least_angstrom": 1.89, "mean_angstrom": 3.02, "film_atoms": 12, "film_atoms_near_the_least": 4, "near_means_within_angstrom": 0.35}, "W–Y": {"least_angstrom": 2.91, "mean_angstrom": 3.32, "film_atoms": 12, "film_atoms_near_the_least": 7, "near_means_within_angstrom": 0.35}}, "in_the_top_angstrom_of_a_cell_of_the_bare_face": "6 O and 4 Y", "area_angstrom2": 79.2, "film_principal_strains": [-0.0336, -0.0336], "angle_as_laid_between_film_shortest_in_plane_bond_and_face_shortest_repeat_degrees": 15.8, "k_mesh": [3, 3, 1], "electron_barrier_with_HSE06_edges_eV": 1.94, "ceramic_HSE06_gap_on_its_mesh_eV": 5.69, "barrier_range_over_the_middle_atoms_eV": 0.39, "barrier_definition": "The bulk's HSE06 conduction edge, lined up on the electrostatic potential at the slab's middle atoms, less the slab's r²SCAN+rVV10 Fermi level. The range is the span of those atoms' line-ups. That span is between single sites of a thin, relaxed slab, and isn't the mean's error. In 173 test designs the innermost atoms alone moved the mean by at most about 0.25 eV.", "bulk_HSE06_and_r2SCAN_edges_seconds_on_16_CPUs": 275, "structure_relaxed_by_PET_MAD": {"cell_angstrom": [[-3.055, 8.641, 0.0], [-9.165, 0.0, 0.0], [0.0, 0.0, 33.955]], "elements": ["O", "Y", "O", "O", "Y", "Y", "O", "O", "Y", "O", "Y", "O", "O", "O", "Y", "Y", "O", "O", "O", "Y", "O", "Y", "O", "O", "Y", "Y", "O", "O", "Y", "O", "Y", "O", "O", "O", "Y", "Y", "O", "O", "O", "Y", "O", "Y", "O", "O", "Y", "Y", "O", "O", "Y", "O", "Y", "O", "O", "O", "Y", "Y", "O", "O", "O", "Y", "O", "Y", "O", "O", "Y", "Y", "O", "O", "Y", "O", "Y", "O", "O", "O", "Y", "Y", "O", "O", "O", "Y", "W", "W", "W", "W", "W", "W", "W", "W", "W", "W", "W", "W", "W", "W", "W", "W", "W", "W", "W", "W", "W", "W", "W", "W", "W", "W", "W", "W", "W", "W", "W", "W", "W", "W", "W", "W", "W", "W", "W", "W", "W", "W", "W", "W", "W", "W", "W", "W"], "positions_angstrom": [[-3.92, 4.39, 5.5], [-7.374, 8.434, 5.7], [-6.876, 6.312, 5.565], [-9.703, 2.736, 5.732], [-4.6, 6.423, 5.876], [-7.662, 2.129, 5.909], [-5.504, 1.663, 5.784], [-2.401, 6.682, 6.081], [-1.822, 4.477, 6.059], [-5.33, 8.624, 6.123], [-4.784, 3.307, 7.224], [-8.303, 0.817, 7.447], [-8.297, 7.821, 7.514], [-7.094, 3.423, 7.501], [-7.466, 5.655, 7.609], [-1.335, 1.385, 7.526], [-9.658, 5.267, 7.75], [-5.146, 5.54, 7.792], [-2.595, 3.245, 7.749], [-10.524, 7.386, 7.859], [-2.322, 0.101, 9.156], [-7.428, 2.013, 9.287], [-5.114, 2.201, 9.238], [-2.597, 6.333, 9.424], [-4.58, 0.002, 9.524], [-1.542, 4.313, 9.504], [-9.64, 2.306, 9.548], [-7.107, 6.431, 9.734], [-4.792, 6.62, 9.734], [-9.907, 8.563, 9.817], [-1.72, 1.218, 11.097], [-9.642, 5.394, 11.198], [-7.105, 3.055, 11.22], [-2.582, 3.374, 11.29], [-10.891, 7.281, 11.364], [-4.781, 2.96, 11.364], [-5.115, 5.175, 11.445], [-3.914, 0.801, 11.519], [-3.914, 7.835, 11.528], [-7.44, 5.26, 11.606], [-6.98, 0.018, 12.957], [-10.51, 4.187, 12.992], [-0.722, 1.931, 13.022], [-6.83, 6.792, 13.172], [-7.635, 2.165, 13.265], [-4.573, 6.472, 13.215], [-2.321, 6.164, 13.34], [-5.382, 2.393, 13.509], [-4.778, 0.136, 13.471], [-8.324, 4.312, 13.597], [-10.89, 7.698, 14.897], [-5.257, 5.11, 14.966], [-2.242, 3.541, 14.986], [-4.051, 7.792, 15.0], [-1.339, 1.35, 15.072], [-7.441, 5.673, 15.105], [-3.561, 0.953, 15.251], [-8.153, 1.292, 15.378], [-8.684, 7.543, 15.241], [-4.41, 3.09, 15.379], [-8.414, 4.43, 16.781], [-4.394, 6.347, 16.71], [-11.258, 6.456, 16.762], [-5.671, 2.044, 17.071], [-1.555, 4.35, 16.977], [-7.752, 8.598, 16.975], [-6.578, 6.672, 17.074], [-1.028, 2.173, 17.156], [-7.896, 2.357, 17.36], [-3.798, 4.191, 17.433], [-7.846, 5.706, 18.619], [-3.78, 0.746, 19.048], [-3.968, 7.684, 18.344], [-9.032, 7.522, 18.297], [-4.835, 2.972, 18.919], [-11.04, 7.373, 18.931], [-8.475, 1.214, 19.289], [-9.964, 4.865, 19.166], [-6.96, 3.655, 19.24], [-1.514, 0.95, 18.85], [-11.798, 10.179, 21.275], [-14.346, 11.004, 21.686], [-16.911, 11.689, 21.839], [-19.412, 12.397, 21.236], [-12.937, 13.246, 21.05], [-15.451, 13.881, 21.728], [-18.018, 14.637, 21.678], [-20.498, 15.368, 21.701], [-13.898, 16.007, 21.87], [-16.489, 16.732, 21.712], [-15.969, 8.95, 20.948], [-18.418, 9.521, 21.768], [-11.361, 8.852, 23.956], [-13.891, 9.552, 23.898], [-16.427, 10.253, 23.963], [-19.024, 10.998, 23.902], [-12.347, 11.725, 23.801], [-14.887, 12.437, 23.95], [-17.488, 13.156, 23.952], [-20.034, 13.851, 23.852], [-13.38, 14.565, 23.954], [-15.952, 15.31, 23.972], [-18.487, 16.04, 23.919], [-21.006, 16.757, 23.981], [-11.862, 10.27, 26.22], [-14.408, 10.99, 26.22], [-16.953, 11.71, 26.22], [-19.499, 12.43, 26.22], [-12.88, 13.15, 26.22], [-15.426, 13.871, 26.22], [-17.972, 14.591, 26.22], [-20.518, 15.311, 26.22], [-13.898, 16.031, 26.22], [-16.444, 16.751, 26.22], [-15.935, 8.83, 26.22], [-18.481, 9.55, 26.22], [-11.352, 8.83, 28.455], [-13.898, 9.55, 28.455], [-16.444, 10.27, 28.455], [-18.99, 10.99, 28.455], [-12.371, 11.71, 28.455], [-14.917, 12.43, 28.455], [-17.463, 13.15, 28.455], [-20.008, 13.87, 28.455], [-13.389, 14.591, 28.455], [-15.935, 15.311, 28.455], [-18.481, 16.031, 28.455], [-21.027, 16.751, 28.455]]}, "structure_relaxed_by_DFT": {"cell_angstrom": [[-3.055, 8.641, 0.0], [-9.165, 0.0, 0.0], [0.0, 0.0, 33.955]], "elements": ["O", "Y", "O", "O", "Y", "Y", "O", "O", "Y", "O", "Y", "O", "O", "O", "Y", "Y", "O", "O", "O", "Y", "O", "Y", "O", "O", "Y", "Y", "O", "O", "Y", "O", "Y", "O", "O", "O", "Y", "Y", "O", "O", "O", "Y", "O", "Y", "O", "O", "Y", "Y", "O", "O", "Y", "O", "Y", "O", "O", "O", "Y", "Y", "O", "O", "O", "Y", "O", "Y", "O", "O", "Y", "Y", "O", "O", "Y", "O", "Y", "O", "O", "O", "Y", "Y", "O", "O", "O", "Y", "W", "W", "W", "W", "W", "W", "W", "W", "W", "W", "W", "W", "W", "W", "W", "W", "W", "W", "W", "W", "W", "W", "W", "W", "W", "W", "W", "W", "W", "W", "W", "W", "W", "W", "W", "W", "W", "W", "W", "W", "W", "W", "W", "W", "W", "W", "W", "W"], "positions_angstrom": [[-3.92, 4.39, 5.5], [-7.374, 8.434, 5.7], [-6.876, 6.312, 5.565], [-9.703, 2.736, 5.732], [-4.6, 6.423, 5.876], [-7.662, 2.129, 5.909], [-5.504, 1.663, 5.784], [-2.401, 6.682, 6.081], [-1.822, 4.477, 6.059], [-5.33, 8.624, 6.123], [-4.784, 3.307, 7.224], [-8.303, 0.817, 7.447], [-8.297, 7.821, 7.514], [-7.094, 3.423, 7.501], [-7.466, 5.655, 7.609], [-1.335, 1.385, 7.526], [-9.658, 5.267, 7.75], [-5.146, 5.54, 7.792], [-2.595, 3.245, 7.749], [-10.524, 7.386, 7.859], [-2.322, 0.101, 9.156], [-7.428, 2.013, 9.287], [-5.114, 2.201, 9.238], [-2.597, 6.333, 9.424], [-4.58, 0.002, 9.524], [-1.542, 4.313, 9.504], [-9.64, 2.306, 9.548], [-7.107, 6.431, 9.734], [-4.792, 6.62, 9.734], [-9.907, 8.563, 9.817], [-1.72, 1.218, 11.097], [-9.642, 5.394, 11.198], [-7.105, 3.055, 11.22], [-2.582, 3.374, 11.29], [-10.891, 7.281, 11.364], [-4.781, 2.96, 11.364], [-5.115, 5.175, 11.445], [-3.914, 0.801, 11.519], [-3.914, 7.835, 11.528], [-7.44, 5.26, 11.606], [-6.985, 0.024, 12.934], [-10.505, 4.188, 12.989], [-0.721, 1.933, 13.004], [-6.832, 6.8, 13.15], [-7.637, 2.167, 13.265], [-4.575, 6.473, 13.216], [-2.319, 6.166, 13.326], [-5.383, 2.394, 13.492], [-4.784, 0.142, 13.47], [-8.319, 4.316, 13.575], [-10.898, 7.705, 14.886], [-5.262, 5.108, 14.941], [-2.239, 3.546, 14.959], [-4.059, 7.794, 14.977], [-1.338, 1.353, 15.068], [-7.443, 5.688, 15.092], [-3.555, 0.96, 15.218], [-8.163, 1.292, 15.35], [-8.688, 7.554, 15.208], [-4.404, 3.095, 15.367], [-8.429, 4.454, 16.727], [-4.398, 6.35, 16.703], [-11.278, 6.469, 16.721], [-5.678, 2.043, 17.018], [-1.561, 4.371, 16.969], [-7.73, 8.597, 16.961], [-6.583, 6.66, 17.033], [-1.039, 2.193, 17.119], [-7.909, 2.387, 17.341], [-3.801, 4.185, 17.398], [-7.865, 5.708, 18.577], [-3.767, 0.757, 19.011], [-4.002, 7.75, 18.276], [-9.046, 7.506, 18.208], [-4.853, 2.943, 18.862], [-11.063, 7.536, 18.849], [-8.44, 1.196, 19.201], [-9.921, 4.731, 19.126], [-6.957, 3.673, 19.178], [-1.507, 1.016, 18.837], [-11.813, 10.192, 21.329], [-14.35, 11.004, 21.637], [-16.919, 11.687, 21.762], [-19.429, 12.393, 21.225], [-12.923, 13.204, 21.007], [-15.432, 13.862, 21.657], [-18.0, 14.617, 21.597], [-20.49, 15.361, 21.622], [-13.872, 15.986, 21.772], [-16.477, 16.721, 21.647], [-15.959, 8.923, 20.949], [-18.418, 9.511, 21.68], [-11.352, 8.838, 23.871], [-13.893, 9.537, 23.824], [-16.43, 10.23, 23.875], [-19.007, 10.982, 23.814], [-12.341, 11.71, 23.753], [-14.878, 12.423, 23.862], [-17.479, 13.143, 23.865], [-20.023, 13.838, 23.769], [-13.374, 14.553, 23.864], [-15.937, 15.295, 23.873], [-18.481, 16.026, 23.826], [-21.003, 16.738, 23.871], [-11.855, 10.256, 26.138], [-14.401, 10.976, 26.138], [-16.947, 11.696, 26.138], [-19.493, 12.416, 26.138], [-12.873, 13.136, 26.138], [-15.419, 13.856, 26.138], [-17.965, 14.576, 26.138], [-20.511, 15.296, 26.138], [-13.892, 16.016, 26.138], [-16.438, 16.736, 26.138], [-15.928, 8.816, 26.138], [-18.474, 9.536, 26.138], [-11.346, 8.816, 28.374], [-13.892, 9.536, 28.374], [-16.438, 10.256, 28.374], [-18.984, 10.976, 28.374], [-12.364, 11.696, 28.374], [-14.91, 12.416, 28.374], [-17.456, 13.136, 28.374], [-20.002, 13.856, 28.374], [-13.383, 14.576, 28.374], [-15.928, 15.296, 28.374], [-18.474, 16.016, 28.374], [-21.02, 16.736, 28.374]]}, "notes_on_the_results": {"warnings": ["The ceramic's top, from which the height is taken, is at its highest O, and 0.25 Å above the bare face's. Of the atoms in its outer 1 Å, 4 of 6 O have risen by 0.18 to 0.33 Å, 2 of 4 Y have risen by 0.15 to 0.17 Å and 2 of 6 O have sunk by 0.34 to 0.35 Å. The rest have kept their heights within 0.1 Å."]}, "run_times": ["search of a film's placings with PET-MAD (128 atoms): 83 s on 16 vCPUs (Intel Xeon).", "r²SCAN+rVV10 relaxation of a slab, 5 runs (48 to 128 atoms): 42 to 659 s each on 16 vCPUs (AMD EPYC, Intel Xeon).", "r²SCAN+rVV10 levels of a slab (128 atoms): 163 s on 16 vCPUs (Intel Xeon)."]}